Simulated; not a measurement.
{"formula": "PdTi3S6", "space_group": "P-31c", "property": "band gap", "method": {"name": "HSE06, without phonons or spin–orbit coupling", "program": "dft", "known_error": "In our tests HSE06 closed several narrow gaps, of up to 0.3 eV, and an optical one of 0.75 eV. A zero can also be false where the real crystal has a lower symmetry."}, "notes": ["The calculation keeps the crystal's symmetry, so it could miss a gap that needs orbitals or charges to order, or atoms to pair."], "values": {"band_gap_eV": 0.0}, "structure": {"cell": {"a": 5.938, "c": 11.852}, "sites": [["Pd", "2c", "1/3", "2/3", 0.25], ["Ti", "2b", 0, 0, 0], ["Ti", "4f", "1/3", "2/3", 0.5061], ["S", "12i", 0, 0.3316, 0.6199]], "relaxed_in": "r²SCAN", "starting_structure": "a guess, made by putting other elements into another crystal's structure, and relaxing or resizing it with learned potentials"}, "ground_state": {"method": "r²SCAN", "program": "dft", "energy_above_hull_meV_per_atom": 0, "band_gap_eV": 0.0, "magnetic_order": "none"}, "notes_on_the_results": {"notes": ["The valence and conduction bands overlap, by at least 0.26 eV."]}, "run_times": {"this_property": ["HSE06 single point with band energies (20 atoms, 48 k-points, bands at 8 k-points): 58 s on 16 vCPUs (AMD EPYC).", "HSE06 single point (20 atoms, 48 k-points): 24 s on 16 vCPUs (AMD EPYC).", "Together these used 22 vCPU-minutes."]}}